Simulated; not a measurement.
{"material": "GaN with Mg on 25% of the cation sites and Ta on 12.5% of the cation sites, stress-free", "series": ["GaN with 12 Mg on cation sites and 6 X on cation sites, in a cell of 48 formula units, stress-free: the element X changes", "GaN with 2n Mg on cation sites and n Ta on cation sites, in a cell of 48 formula units, stress-free: the number n changes", "GaN with 12 X on cation sites and 6 Ta on cation sites, in a cell of 48 formula units, stress-free: the element X changes"], "method": "Plane-wave PAW DFT in our DFT code, with static nuclei, in a neutral periodic cell of 48 formula units, Ga30Mg12Ta6N48. Structures were searched with the learned potential PET-MAD, which also proposed the steps, and relaxed on r²SCAN+rVV10's forces at the k-point (¼, ¼, ¼). Values in r²SCAN, PBEsol and LDA are each relaxed again in that functional, on its own lattice, and HSE06's are single points on the r²SCAN+rVV10 structures. Energies, gaps and charges are taken on four k-points that include Γ, after a search for lower electronic states, which also tries spin in the main method, and in the others if the gap is narrow. A gap is between the last filled and the first empty level there, a defect's included. The smooth cutoff is centred at 570 eV, or 510 eV in HSE06. The cell's size and c/a are free, and it keeps its hexagonal shape. The cations are in one fixed quasi-random arrangement. Coordinations are Hoppe's effective ones, with their weighted bond lengths. The dopants' and vacancies' sites aren't searched again in the reversed state, so it can differ in energy. Uniform reversal is a climbing elastic band on which the columns of atoms along c are held in step. The atoms are otherwise free. A barrier is its top over the starting state. That top wasn't tested for a second unstable direction, so a lower way may lie beside it. The polarisation is half the charge that a reversal moves along c, by Berry phases. Those phases, and the images' and the reversed state's energies, are at (¼, ¼, ¼). The steepest slope is the field along c at which the band's own path would run downhill throughout. Nothing is relaxed in a field, so it only estimates the intrinsic coercive field. Real films switch by nuclei and moving walls, at lower fields. The free path holds no atoms, and its barrier depends on the cell's size. It was searched with PET-MAD, on which its way between the saddles rests. The other methods have only the saddle that is highest in the main one.", "known_errors": ["The checks against measurements give mean differences, for r²SCAN+rVV10 unless another method is named. Our marks were set beforehand. A value's is in brackets, and changes between compositions or stresses have to be within 50% of their size, with 80% going the right way.", "The polarisation, against the remanent one of AlScN, AlBN, AlYN, AlGdN, GaScN and ZnMgO films: 7% off on 15 values (mark 10%); the changes are 37% off; 6 of 6 go the right way. This met our marks.", "The steepest slope of a uniform reversal's energy against its polarisation, in stress-free cells, against alloy films' coercive fields: 4.0 times as large on 9 values (mark 50%). This missed our marks. In clamped AlScN it's 6 times. Films switch by nuclei and moving walls.", "That slope's relative changes, against those of coercive fields: the changes are 39% off; 12 of 14 go the right way. This met our marks.", "Barriers have no measured values. Other dopants weren't checked, nor the effects of vacancies.", "VASP's r²SCAN+rVV10 differs by 1% on 6 barriers (of 228 meV per formula unit on average).", "In undoped crystals, on 24 barriers (of 409 meV per formula unit on average), the differences from the RPA are 3% for r²SCAN+rVV10, 4% for r²SCAN, 8% for PBEsol, 4% for LDA and 2% for HSE06.", "The free path is searched twice, the second time harder, and the lower sound one is kept. ", "Our DFT code warns that the Berry phases' mesh is coarse, but 2×2×4 k-points changed 7 polarisations by 0.2% at most.", "Another quasi-random arrangement of the dopants changed 12 uniform barriers by 4% on average, and 19 meV per formula unit at most."], "starting_state": {"r²SCAN+rVV10": {"a_A": 3.259, "c_A": 5.217, "c_over_a": 1.601, "mean_u": 0.3808, "least_and_most_buckling_of_a_column_A": [0.51, 0.72], "volume_per_cation_site_A3": 24.0, "by_element": {"Ga": {"coordination": 3.9, "bond_A": 1.951, "bader_charge_e": 1.65}, "Ta": {"coordination": 4.0, "bond_A": 1.948, "bader_charge_e": 2.5}, "Mg": {"coordination": 3.9, "bond_A": 2.048, "bader_charge_e": 1.7}, "N": {"coordination": 3.9, "bond_A": 1.973, "bader_charge_e": -1.76}}}, "gap_eV": {"r²SCAN+rVV10": 1.95, "HSE06": 2.8}}, "uniform_reversal": {"by the layered hexagonal structure": {"motion": "Each buckled layer flattens, and buckles the other way.", "barrier_meV_per_formula_unit": {"r²SCAN+rVV10": 209.9, "r²SCAN": 222.2, "PBEsol": 195.4, "LDA": 195.3, "HSE06": 218.2}, "polarisation_uC_per_cm2": {"r²SCAN+rVV10": 125.5, "r²SCAN": 125.1, "PBEsol": 125.1, "LDA": 127.3}, "steepest_slope_as_a_field_there_and_back_MV_per_cm": {"r²SCAN+rVV10": [22.4, 21.5], "r²SCAN": [23.9, 23.1], "PBEsol": [20.8, 20.1], "LDA": [20.8, 20.0]}, "reversed_state's_energy_meV_per_formula_unit": {"r²SCAN+rVV10": 1.7, "r²SCAN": 1.7, "PBEsol": 1.4, "LDA": 1.3}, "r²SCAN+rVV10": {"anions'_mean_travel_against_the_cations_A": 1.245, "effective_charge_of_an_anion_over_that_travel_e": -3.02, "images": {"charge_switched_uC_per_cm2": [0.0, 6.9, 16.8, 31.1, 52.4, 84.1, 124.6, 165.3, 196.8, 218.9, 233.6, 243.9, 250.9], "energy_meV_per_formula_unit": [0.0, 12.6, 45.1, 91.0, 142.7, 188.9, 209.4, 188.8, 143.4, 91.8, 46.5, 14.3, 1.7], "largest_force_left_eV_per_A": 0.07}}, "top": {"r²SCAN+rVV10": {"a_A": 3.423, "c_A": 4.492, "c_over_a": 1.312, "mean_u": 0.4998, "least_and_most_buckling_of_a_column_A": [-0.01, 0.01], "volume_per_cation_site_A3": 22.79, "by_element": {"Ga": {"coordination": 4.1, "bond_A": 1.991, "bader_charge_e": 1.69}, "Ta": {"coordination": 4.4, "bond_A": 2.002, "bader_charge_e": 2.54}, "Mg": {"coordination": 4.5, "bond_A": 2.098, "bader_charge_e": 1.71}, "N": {"coordination": 4.2, "bond_A": 2.017, "bader_charge_e": -1.8}}}, "gap_eV": {"r²SCAN+rVV10": 1.63, "HSE06": 2.34}}}}, "lowest_free_path_found": {"search": "PET-MAD relaxed 10 paths, towards 1 reversed state. The one that was kept, by its r²SCAN+rVV10 top, began as the route by the layered hexagonal structure, taken by single columns. It has 20 high summits in PET-MAD, of which r²SCAN+rVV10 refined 1.", "barrier_meV_per_formula_unit": {"r²SCAN+rVV10": 79.1, "r²SCAN": 74.5, "PBEsol": 73.9, "LDA": 78.8, "HSE06": 71.1}, "r²SCAN+rVV10": {"barrier_eV_per_cell": 3.8, "barrier_over_the_lowest_uniform_one": 0.38, "columns_at_the_top": {"under a fifth of the way": 8, "on their way": 1, "over four fifths of the way": 15}}, "top": {"r²SCAN+rVV10": {"a_A": 3.271, "c_A": 5.282, "c_over_a": 1.615, "mean_u": 0.5402, "least_and_most_buckling_of_a_column_A": [-0.71, 0.75], "volume_per_cation_site_A3": 24.48, "by_element": {"Ga": {"coordination": 3.8, "bond_A": 1.943, "bader_charge_e": 1.65}, "Ta": {"coordination": 3.9, "bond_A": 1.949, "bader_charge_e": 2.51}, "Mg": {"coordination": 3.9, "bond_A": 2.051, "bader_charge_e": 1.7}, "N": {"coordination": 3.8, "bond_A": 1.969, "bader_charge_e": -1.77}}}, "gap_eV": {"r²SCAN+rVV10": 2.03, "HSE06": 2.88}}}, "changes": {"from": "GaN, stress-free", "the barrier to uniform reversal by the layered hexagonal structure, in meV per formula unit": {"r²SCAN+rVV10": -280.3, "r²SCAN": -273.2, "PBEsol": -272.7, "LDA": -291.7, "HSE06": -271.5, "methods_agree_on_the_sign": "yes"}, "the barrier on the lowest free path found, in meV per formula unit": {"r²SCAN+rVV10": -47.1, "r²SCAN": -45.5, "PBEsol": -44.6, "LDA": -47.8, "HSE06": -45.3, "methods_agree_on_the_sign": "yes"}, "the polarisation that reverses by the layered hexagonal structure, in μC/cm²": {"r²SCAN+rVV10": -8.7, "r²SCAN": -8.4, "PBEsol": -8.6, "LDA": -9.3, "methods_agree_on_the_sign": "yes"}}, "r²SCAN+rVV10_structure_at_the_top_by_the_layered_hexagonal_structure": {"cell_A": [[10.268, 0.0, 0.0], [0.0, 11.856, 0.0], [0.0, 0.0, 8.984]], "fractional_positions": {"Ga": "0.9965 0.0059 0.9589; 0.1681 0.2547 0.9719; 0.9912 0.9996 0.4809; 0.1672 0.2538 0.4690; 0.9971 0.1699 0.7187; 0.1577 0.4199 0.7140; 0.9954 0.6632 0.1873; 0.1676 0.9229 0.1966; 0.9958 0.4980 0.4576; 0.9919 0.6619 0.7519; 0.1654 0.9230 0.7430; 0.3355 0.1642 0.2145; 0.5047 0.4117 0.2234; 0.5056 0.2476 0.4655; 0.3369 0.4923 0.9705; 0.5067 0.7501 0.9625; 0.5006 0.9228 0.2272; 0.5055 0.9198 0.7132; 0.8294 0.2535 0.9642; 0.6645 0.1615 0.2042; 0.6696 0.0024 0.4704; 0.8263 0.2511 0.4771; 0.6701 0.1624 0.7369; 0.8390 0.4191 0.7252; 0.6646 0.4965 0.9576; 0.8301 0.9163 0.2035; 0.6718 0.4926 0.4832; 0.8341 0.7552 0.4762; 0.6762 0.6642 0.7180; 0.8305 0.9181 0.7365", "Ta": "0.9988 0.1629 0.2234; 0.1531 0.7565 0.4708; 0.3334 0.1656 0.7259; 0.3356 0.6664 0.2203; 0.3348 0.6650 0.7209; 0.6721 0.6609 0.2241", "Mg": "0.1662 0.4186 0.2251; 0.0010 0.4949 0.9795; 0.1620 0.7548 0.9698; 0.3375 0.9977 0.9748; 0.5020 0.2526 0.9775; 0.3323 0.0020 0.4650; 0.5050 0.4129 0.7178; 0.3352 0.4907 0.4707; 0.5089 0.7550 0.4774; 0.6655 0.9982 0.9701; 0.8345 0.4147 0.2161; 0.8318 0.7537 0.9627", "N": "0.0002 0.9986 0.2230; 0.1683 0.2420 0.2204; 0.9989 0.1661 0.4639; 0.1591 0.4130 0.4774; 0.9991 0.0041 0.7189; 0.1608 0.2503 0.7193; 0.0006 0.1720 0.9782; 0.1762 0.4146 0.9612; 0.0001 0.5093 0.2301; 0.1673 0.7527 0.2257; 0.9962 0.6724 0.4710; 0.1512 0.9171 0.4705; 0.9986 0.5051 0.7071; 0.1673 0.7521 0.7139; 0.0000 0.6660 0.9681; 0.1570 0.9244 0.9689; 0.3323 0.0000 0.2217; 0.4981 0.2446 0.2224; 0.3311 0.1768 0.4822; 0.5108 0.4112 0.4628; 0.3319 0.9995 0.7177; 0.5016 0.2380 0.7196; 0.3252 0.1699 0.9574; 0.5004 0.4232 0.9784; 0.3419 0.5070 0.2251; 0.5006 0.7491 0.2267; 0.3251 0.6733 0.4701; 0.5080 0.9222 0.4769; 0.3286 0.5059 0.7153; 0.5049 0.7408 0.7158; 0.3378 0.6647 0.9709; 0.4998 0.9047 0.9633; 0.6656 0.9977 0.2233; 0.8333 0.2390 0.2229; 0.6687 0.1661 0.4700; 0.8333 0.4125 0.4748; 0.6708 0.9996 0.7169; 0.8355 0.2492 0.7183; 0.6744 0.1697 0.9709; 0.8264 0.4137 0.9655; 0.6640 0.5017 0.2212; 0.8357 0.7489 0.2218; 0.6764 0.6616 0.4598; 0.8332 0.9173 0.4643; 0.6755 0.5049 0.7197; 0.8334 0.7527 0.7170; 0.6607 0.6625 0.9824; 0.8425 0.9228 0.9745"}}, "run_times": ["one route's r²SCAN+rVV10 relaxations and elastic bands in our DFT code, with starts and steps from PET-MAD (96 atoms): 702 s on 8 vCPUs (AMD EPYC).", "a search for paths with PET-MAD, and its r²SCAN+rVV10 saddles in our DFT code, 2 runs (96 atoms): 3,156 to 5,537 s each on 16 vCPUs (AMD EPYC, Intel Xeon).", "r²SCAN+rVV10 single points in our DFT code, with a search for lower electronic states and Bader charges (96 atoms): 1,504 s on 8 vCPUs (Intel Xeon).", "the phases, bands and saddle relaxed again in r²SCAN, in our DFT code, with steps from PET-MAD (96 atoms): 1,400 s on 8 vCPUs (Intel Xeon).", "r²SCAN single points in our DFT code, with a search for lower electronic states (96 atoms): 1,021 s on 8 vCPUs (Intel Xeon).", "the phases, bands and saddle relaxed again in PBEsol, in our DFT code, with steps from PET-MAD (96 atoms): 653 s on 8 vCPUs (Intel Xeon).", "PBEsol single points in our DFT code, with a search for lower electronic states (96 atoms): 95 s on 8 vCPUs (AMD EPYC).", "the phases, bands and saddle relaxed again in LDA, in our DFT code, with steps from PET-MAD (96 atoms): 446 s on 8 vCPUs (AMD EPYC).", "LDA single points in our DFT code, with a search for lower electronic states (96 atoms): 154 s on 8 vCPUs (Intel Xeon).", "HSE06 single points in our DFT code, with a search for lower electronic states (96 atoms): 47 s on one H100.", "r²SCAN+rVV10 single points in our DFT code, with a search for lower electronic states and Berry phases (96 atoms): 1,029 s on 8 vCPUs (Intel Xeon).", "r²SCAN single points in our DFT code, with a search for lower electronic states and Berry phases (96 atoms): 1,115 s on 8 vCPUs (AMD EPYC).", "PBEsol single points in our DFT code, with a search for lower electronic states and Berry phases (96 atoms): 240 s on 8 vCPUs (Intel Xeon).", "LDA single points in our DFT code, with a search for lower electronic states and Berry phases (96 atoms): 403 s on 8 vCPUs (Intel Xeon)."]}